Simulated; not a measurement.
{"formula": "Cu3VS4", "space_group": "P-43m", "property": "point defect", "of": {"defect": "Cu vacancy"}, "method": {"name": "HSE06 supercell at one k-point, with the atoms held where r²SCAN left them after a search in PBEsol, and corrected for its size", "program": "VASP 6.6.1, with our DFT code for the band gap and the permittivities, and pydefect 0.10.1 for the correction", "known_error": "This sort of defect wasn't checked systematically, but donors' levels deeper than 0.1 eV were 0.3 eV from measured ones on average, and anion vacancies' 0.5 eV."}, "notes": ["Charges from +1 to −1 were calculated, in a supercell of 64 atoms whose images lie 10.8 Å apart. There, at one mean-value k-point, away from Γ, VASP relaxed six defect structures with PBEsol, and then, with r²SCAN, the best at each charge that the defect held. A relaxation stops, often at its first step in the second functional, once it is predicted to gain under 4 meV more in the first or 8 meV in the second, and that gain is counted. One that runs out of steps may have up to 50 meV left. The size correction (after Kumagai and Oba) uses a static permittivity of 7.2.", "The remaining notes are on the crystal's structure and ground state.", "r²SCAN puts Cu's and Ag's filled d levels too high, so such a compound's gap is typically 0.6 to 1.1 eV too narrow, and can close."], "caution": "Some of these results are doubtful; see the notes after them.", "structure": {"cell": {"a": 5.375}, "sites": [["Cu", "3c", 0, 0.5, 0.5], ["V", "1b", 0.5, 0.5, 0.5], ["S", "4e", 0.2632, 0.2632, 0.2632]], "relaxed_in": "r²SCAN", "starting_structure": "a measured one from the Crystallography Open Database"}, "values": {"host_band_gap_eV": 2.04, "stable_charges": [0, -1], "transition_levels": [{"charges": "0/-1", "above_valence_band_eV": null, "below_conduction_band_eV": null}]}, "ground_state": {"method": "r²SCAN", "program": "our DFT code", "energy_above_hull_meV_per_atom": 0, "magnetic_order": "none"}, "notes_on_the_results": {"notes": ["VASP then ran HSE06 on three of the defect's structures and on the perfect cell, with the atoms held. Those are the states that were stable in r²SCAN or might become so, and the hybrid hasn't tested any other charge. The valence-band top is the perfect cell's highest level, moved by r²SCAN's step from its k-point to the true top, and the gap of 2.0 eV is HSE06's by our DFT code.", "A carrier is widely spread in the hybrid. In so small a cell its exchange with itself and the size correction then make its level too deep, so that isn't settled. In our tests such acceptors came out 0.15 to 0.35 eV deeper than measured.", "As the Fermi level rises through the gap, the defect's charge goes from 0 to −1. (0/−1) isn't settled, and came out 0.36 eV above the valence-band top and 1.67 eV below the conduction-band bottom. No positive state was found to be stable in the gap (though the crossing (+1/0) lies only 0.12 eV inside the valence band).", "Counting from the valence-band top, the study from r²SCAN's energies, in the same gap, has (0/−1) at 0.11 eV.", "At a charge of −1, its 4 nearest S (at first 2.29 Å away) move by under 0.05 Å on average, and its 2 nearest V (at first 2.69 Å away) move by under 0.05 Å on average. At a charge of 0, with one unpaired electron, its 4 nearest S (at first 2.29 Å away) move by under 0.05 Å on average, and its 2 nearest V (at first 2.69 Å away) move about 0.05 Å inwards.", "At a charge of 0 a carrier has a wide orbital, which in so small a cell gains up to 0.11 eV too much by exchange with itself, so it may be bound that much less."]}, "run_times": {"this_property": ["Our DFT code, r²SCAN single point (8 atoms, 54 k-points): 7 s on 4 vCPUs (AMD EPYC).", "Our DFT code, HSE06 single point with band energies (8 atoms, 5×5×5 k-mesh, bands at 4 k-points): 64 s on 16 vCPUs (AMD EPYC).", "Our DFT code, r²SCAN single point with band energies (8 atoms, 128 k-points, bands at 4 k-points): 7 s on 4 vCPUs (AMD EPYC).", "Our DFT code, r²SCAN DFPT Γ-point phonons, permittivity and Born charges with their ground state (8 atoms, 5×5×5 k-mesh, further k-points of its own for the field's response): 19 s on 16 vCPUs (AMD EPYC).", "pydefect, finite-size charge corrections, 9 runs: 2 to 4 s each on 4 vCPUs, summing to 21 s.", "Its runs, timed or not, include those on the perfect crystal, and the semilocal search for the defect's structures."]}}